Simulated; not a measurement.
{"formula": "USnBr6", "space_group": "P-1", "property": "magnetic ordering temperature, exchange couplings and magnons", "method": {"name": "r²SCAN+rVV10 fit to collinear orders' energies, with a classical Monte Carlo", "program": "The DFT code and UppASD 6.0.2", "known_error": "Our tests had too few crystals with such spins to give its error."}, "notes": ["The couplings are from the energies of collinear orders, with the relaxed crystal held. 19 runs were made, in cells of up to 64 atoms. The k-meshes have 6 to 12 points.", "The Curie–Weiss temperature is much rougher than an ordering temperature, and can have the wrong sign where couplings compete.", "With the same couplings, quantum spins S would have mean-field and Curie–Weiss temperatures (S + 1)/S times as large as these classical ones.", "The remaining notes are on the crystal's structure and ground state.", "A partly filled 5f shell has several states in r²SCAN, and a calculation can end in one that is up to 0.1 eV per atom above the lowest, with another gap and another ranking of the magnetic orders. An order of the 5f electrons can distort a crystal far more here than it really does: in our tests it strained a cubic one by 3.5%.", "The ground state's moments on uranium are the spins alone, without the orbital moments that spin–orbit coupling brings. The real moments on uranium, and their order, may be quite different, or they may vanish.", "r²SCAN puts the filled 5f levels of uranium too high and the empty ones too low, so the real gap may be much wider than r²SCAN's, as it was by 1.5 to 2 eV in our tests of three dioxides.", "With spin–orbit coupling a gap in r²SCAN+rVV10 is usually too narrow, so it needn't be nearer the real one than the gap without.", "r²SCAN+rVV10 can choose the wrong magnetic order, or give one to a crystal that really has none."], "caution": "Some of these results are doubtful; see the notes after them.", "structure": {"cell": {"a": 7.325, "b": 7.328, "c": 12.666, "alpha": 95.39, "beta": 96.01, "gamma": 119.54}, "sites": [["U", "2i", 0.0831, 0.4158, 0.2501], ["Sn", "2i", 0.4205, 0.0856, 0.259], ["Br", "2i", 0.0604, 0.7032, 0.1266], ["Br", "2i", 0.1155, 0.1394, 0.3769], ["Br", "2i", 0.1819, 0.523, 0.6281], ["Br", "2i", 0.2823, 0.9349, 0.8743], ["Br", "2i", 0.3395, 0.3483, 0.122], ["Br", "2i", 0.4394, 0.7627, 0.3805]], "relaxed_in": "r²SCAN+rVV10", "starting_structure": "a guess, made by putting other elements into another crystal's structure, and relaxing or resizing it with learned potentials"}, "values": {"neel_temperature_K": null}, "ground_state": {"method": "r²SCAN+rVV10", "program": "dft", "energy_above_hull_meV_per_atom": 17, "magnetic_order": "antiferromagnetic"}, "notes_on_the_results": {"notes": ["The fit is too poor for any of the figures below to be given as a value. Such a misfit comes from couplings of more than two spins, from orbitals that are filled differently in different orders, or from longer couplings than could be fitted.", "They are fitted to E = −Σ J e·e over pairs of unit vectors, so a positive J favours parallel spins. There are 7 couplings, out to 7.9 Å, which take in those of longer bonds. Of the couplings, 6 are too small to tell from none, and taken as none. The fit misses the energies by 3.6 meV per spin, where those energies span 9.6 meV per spin. The spins are U 2.0 μB, by the orders' net moments. Spin–orbit coupling is left out, and the functional describes the f moments of U badly, so what follows may be far from the truth.", "The chief couplings in meV, each with the first atom's number of such neighbours and how their spins lie: U–U −1.10 (2 at 7.38 Å, opposed).", "All of one atom's couplings add up to: U +2.21 meV. In such a sum each counts as positive where it favours this order. In the model, parallel spins lie 2.2 meV per spin above this order, with the structure held.", "In the model this order is stable against every small turn, so no spiral, canting or other order lies lower.", "In a classical Monte Carlo (UppASD) it orders at 0.23 K, against 8.5 K in mean field. Its couplings of over a twentieth of the strongest join the spins only into chains. The Monte Carlo's figure then rests on what little holds the order together, and on the shape of the sample that was simulated, so it isn't given as a value. Whether and where the real crystal orders would also depend on quantum fluctuations and on the anisotropy, which is left out. The Curie–Weiss temperature is −8.5 K for these classical spins.", "Magnons, by UppASD's linear spin-wave theory without anisotropy: their band is 2.2 meV wide, and long waves travel at 2.5 km/s in the fastest direction. The long waves' speed in the slowest direction couldn't be settled.", "The remaining notes are on the crystal's structure and ground state.", "The crystal's relaxation began in space group C2/c with 16 atoms in the primitive cell, and didn't keep that symmetry.", "The ground state's band edges weren't searched for again with spin–orbit coupling, so its gap with that may be too wide."]}, "run_times": {"this_property": ["r²SCAN+rVV10 single point, 19 runs (spin-polarised): from 30 s (32 atoms, 12 k-points) to 2.1 min (64 atoms, 8 k-points) on 16 vCPUs, summing to 19 min.", "UppASD, classical Heisenberg Monte Carlo temperature scan with the model's ground state and spin waves (4 spins and 4 couplings per cell, supercells of some thousands of spins): 28 s on 16 vCPUs (AMD EPYC).", "Together these used 5.2 vCPU-hours."]}}